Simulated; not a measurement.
{"formula": "SrCo2As2", "space_group": "I4/mmm", "property": "a calculation that gave no result", "of": {"calculation": "a slab", "settings": {"faces": 3, "most_electrons": 2100, "hybrid_electrons": 1200, "states": true, "thickness": 12, "hybrid": false}, "face": "(1 0 1)", "cut": "2 of 2"}, "method": {"name": "a slab, for the crystal as relaxed in r²SCAN", "program": "dft"}, "notes": ["Those differ slightly, which adds to the error of any difference between the runs, and can by itself fail a check.", "The remaining notes are on the crystal's structure and ground state.", "r²SCAN can give a metal moments that are too large, or that the real one lacks, and can choose the wrong order."], "caution": "The crystal's structure or ground state is in some doubt; see the notes after the results.", "structure": {"cell": {"a": 3.934, "c": 11.779}, "sites": [["Sr", "2a", 0, 0, 0], ["Co", "4d", 0, 0.5, 0.25], ["As", "4e", 0, 0, 0.3543]], "relaxed_in": "r²SCAN", "starting_structure": "a calculated one from the Materials Project"}, "ground_state": {"method": "r²SCAN", "program": "dft", "energy_above_hull_meV_per_atom": 0, "magnetic_order": "antiferromagnetic"}, "notes_on_the_results": {"notes": ["The slab of (1 0 1) gave no values. A run needed more time or memory than it was given.", "The remaining notes are on the crystal's structure and ground state.", "In its magnetic order, a distortion strains the crystal by up to 1.5%, which is averaged out in the structure that is given."]}, "run_times": {"this_calculation": ["The learned potential PET-OMat, first guess at the structure, which DFT may not use (10 atoms): 10 s on 4 vCPUs (AMD EPYC).", "The learned potential PET-OMat, screening and relaxations of candidate slabs, 3 runs (at most 96 atoms): from 45 s (1 face) to 3.5 min (12 faces) on 16 vCPUs (AMD EPYC), summing to 5.3 min.", "r²SCAN relaxation in a fixed cell, 3 runs (spin-polarised, cell with vacuum): from 59 s (20 atoms, 49 k-points, 4 steps) to 5.9 min (40 atoms, 25 k-points, 7 steps) on 16 vCPUs, summing to 9.4 min.", "r²SCAN single point (20 atoms, 100 k-points, spin-polarised, cell with vacuum): 3.4 min on 16 vCPUs (AMD EPYC).", "r²SCAN single point, 5 runs (spin-polarised): from 47 s (10 atoms, 1,200 k-points) to 3.8 min (40 atoms, 49 k-points, cell with vacuum) on 16 vCPUs (AMD EPYC), summing to 9.1 min.", "r²SCAN relaxation in a fixed cell, unfinished (60 atoms, 20 k-points, spin-polarised, cell with vacuum): 6.7 h on 16 vCPUs (AMD EPYC).", "Together these used 115 vCPU-hours."]}}